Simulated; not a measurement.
{"material": "amorphous Hf₀.₆Al₀.₄O₁.₈ on monolayer MoTe₂", "family": "amorphous insulators on monolayer channels", "design": {"channel": "MoTe2", "host": "Hf", "guest": "Al", "share": 0.4, "nitrogen": 0}, "what": "one cell of amorphous Hf₀.₆Al₀.₄O₁.₈", "formula": "Al16Hf24O72", "method": "Quenched from the melt with the learned potential PET-MAD, which also gave the vibrations, and relaxed with its cell in r²SCAN (our DFT code). The gap with vibrations is from one snapshot, so its difference from the gap at rest is noisy. A gap is at Γ. It passes over one filled level for every 20 anions, and up to as many empty ones that are spread over fewer than ten atoms. The optical permittivity is from r²SCAN in VASP.", "check_against_measurements": {"summary": "This method failed its check, against 20 barriers for holes by photoemission on MoS₂ and WS₂ of one or more layers. A change of insulator was 1.31 eV off (root mean square), where 0.5 was allowed and predicting no change gives 1.28. The values were 1.0 eV off, and the worst, one each of TiO₂ and ZnO, 2.5 eV. Three changes of channel on silica were 0.95 eV off, against 0.57. Six conduction edges by internal photoemission were from 0.4 eV too low to 1.4 eV too high. These figures are from before hydrogen was tethered to the anions in the melt. The channel's gap, which the barrier for electrons subtracts, is unchecked, as are the density, the permittivity and the bonds.", "properties": {}}, "caveats": ["By our own rule, a cell is partly crystallised if its cations' strongest Bragg peak is over half a perfect crystal's. Glassy ones have 0.15 to 0.4 of it, and some lie between.", "The hybrid's gaps of these glasses can miss those of real films by about 2 eV either way. Silica's is 9.9 eV against a measured 8.9 (Afanas'ev and Stesmans, 2000)."], "quench_ps": 14.4, "partly_crystallised": false, "density_g_cm3": 6.676, "optical_permittivity_zz": 3.473, "gap_ev": {"r2scan": 4.869, "hse06": 5.969, "dielectric_dependent_pbe0": 7.09, "dielectric_dependent_pbe0_with_vibrations": 6.767}, "cations": {"Al": {"anions_around": 4.375, "median_bond_angstrom": 1.807}, "Hf": {"anions_around": 6.208, "median_bond_angstrom": 2.097}}, "largest_force_left_ev_angstrom": 0.031, "structure_from_learned_potential": {"lattice_angstrom": [[11.386, 0.0, 0.0], [0.0, 11.386, 0.0], [0.0, 0.0, 11.386]], "sites_fractional": [["Hf", 0.1745, 0.2236, 0.8681], ["Al", 0.9254, 0.383, 0.264], ["O", 0.4744, 0.7899, 0.0786], ["Hf", 0.5963, 0.7125, 0.39], ["O", 0.3038, 0.2983, 0.477], ["O", 0.453, 0.505, 0.6412], ["Hf", 0.9611, 0.0577, 0.8353], ["Hf", 0.667, 0.0001, 0.8987], ["Hf", 0.6506, 0.4411, 0.307], ["O", 0.9221, 0.3889, 0.1115], ["Hf", 0.9268, 0.6954, 0.3113], ["O", 0.1495, 0.5143, 0.465], ["O", 0.1156, 0.0992, 0.7393], ["O", 0.3211, 0.6755, 0.2262], ["O", 0.0574, 0.5547, 0.0173], ["O", 0.4801, 0.8409, 0.3435], ["O", 0.6962, 0.2425, 0.0915], ["O", 0.1851, 0.2779, 0.0366], ["O", 0.0987, 0.6566, 0.2727], ["Hf", 0.7778, 0.3138, 0.5138], ["O", 0.3498, 0.0134, 0.3549], ["O", 0.2693, 0.454, 0.1839], ["O", 0.5119, 0.9683, 0.5942], ["Hf", 0.5687, 0.3731, 0.0486], ["O", 0.9813, 0.9065, 0.9128], ["Hf", 0.024, 0.5587, 0.5818], ["O", 0.1308, 0.0615, 0.9903], ["O", 0.3606, 0.5082, 0.3813], ["O", 0.4302, 0.2538, 0.0482], ["O", 0.8743, 0.6708, 0.9108], ["O", 0.9466, 0.8815, 0.3349], ["Hf", 0.1702, 0.6653, 0.1024], ["Hf", 0.7102, 0.7274, 0.865], ["Al", 0.4284, 0.0935, 0.9947], ["O", 0.9611, 0.6825, 0.4897], ["O", 0.1405, 0.6462, 0.7014], ["Hf", 0.5058, 0.6613, 0.6782], ["Hf", 0.8447, 0.55, 0.0638], ["O", 0.9384, 0.1605, 0.1258], ["Al", 0.3933, 0.1256, 0.261], ["Al", 0.6561, 0.9032, 0.6043], ["Hf", 0.8084, 0.4712, 0.7548], ["O", 0.6796, 0.8802, 0.7566], ["O", 0.3742, 0.7197, 0.5054], ["O", 0.2607, 0.8388, 0.0623], ["O", 0.8039, 0.1081, 0.9082], ["Al", 0.5497, 0.6537, 0.0876], ["O", 0.4552, 0.962, 0.8769], ["O", 0.6353, 0.5502, 0.4415], ["Hf", 0.4496, 0.3755, 0.5274], ["Al", 0.3084, 0.3212, 0.1143], ["O", 0.0601, 0.3196, 0.3031], ["O", 0.4705, 0.2554, 0.6622], ["O", 0.7489, 0.7707, 0.3391], ["Al", 0.6472, 0.1136, 0.1741], ["Al", 0.8986, 0.0309, 0.5475], ["O", 0.8786, 0.5317, 0.277], ["Al", 0.1327, 0.9033, 0.977], ["Hf", 0.1301, 0.539, 0.857], ["O", 0.6817, 0.6387, 0.0144], ["Al", 0.4105, 0.5273, 0.2219], ["O", 0.5378, 0.1556, 0.2681], ["O", 0.9807, 0.5098, 0.7558], ["O", 0.8988, 0.9959, 0.6928], ["O", 0.7413, 0.0156, 0.2397], ["O", 0.2018, 0.8714, 0.5958], ["O", 0.4625, 0.526, 0.0629], ["O", 0.2212, 0.8387, 0.3656], ["O", 0.9929, 0.2333, 0.8852], ["O", 0.6041, 0.3267, 0.4597], ["Hf", 0.3785, 0.796, 0.9161], ["Al", 0.0894, 0.9357, 0.3625], ["O", 0.2573, 0.6424, 0.9375], ["O", 0.88, 0.4479, 0.571], ["O", 0.058, 0.7928, 0.0642], ["O", 0.7971, 0.3338, 0.3375], ["O", 0.0516, 0.0153, 0.497], ["Hf", 0.8566, 0.2603, 0.0092], ["O", 0.5288, 0.704, 0.8561], ["Al", 0.5929, 0.278, 0.7596], ["Al", 0.1581, 0.021, 0.6137], ["O", 0.8152, 0.4237, 0.9214], ["Al", 0.9079, 0.7987, 0.0065], ["O", 0.3415, 0.1483, 0.8635], ["Al", 0.7928, 0.9214, 0.3408], ["O", 0.579, 0.0584, 0.0381], ["O", 0.3666, 0.7545, 0.7328], ["O", 0.8644, 0.1743, 0.5223], ["O", 0.768, 0.9506, 0.4989], ["Hf", 0.3675, 0.9066, 0.4914], ["O", 0.1979, 0.3873, 0.8175], ["O", 0.7611, 0.8668, 0.9721], ["Hf", 0.1045, 0.1522, 0.1474], ["O", 0.7001, 0.4653, 0.138], ["O", 0.8721, 0.7126, 0.1377], ["O", 0.368, 0.0351, 0.1289], ["O", 0.3079, 0.0587, 0.5962], ["Hf", 0.2499, 0.6569, 0.3933], ["O", 0.5793, 0.3665, 0.8793], ["O", 0.2784, 0.2325, 0.2425], ["Al", 0.2161, 0.7795, 0.7156], ["O", 0.1311, 0.0183, 0.2444], ["O", 0.6975, 0.6035, 0.7321], ["Hf", 0.4327, 0.0831, 0.7202], ["O", 0.5507, 0.6185, 0.2431], ["O", 0.719, 0.3308, 0.6879], ["O", 0.6064, 0.7601, 0.5648], ["Hf", 0.2187, 0.378, 0.3529], ["O", 0.4992, 0.3915, 0.2366], ["O", 0.2118, 0.8626, 0.8465], ["Hf", 0.3596, 0.8729, 0.2116], ["O", 0.5995, 0.1242, 0.7823]]}, "structure_after_r2scan": {"lattice_angstrom": [[11.2, 0.259, 0.05], [0.259, 11.656, 0.045], [0.05, 0.045, 11.186]], "sites_fractional": [["Hf", 0.176, 0.2427, 0.8501], ["Al", 0.9243, 0.3937, 0.2791], ["O", 0.4702, 0.7883, 0.0706], ["Hf", 0.5796, 0.7169, 0.391], ["O", 0.3171, 0.3055, 0.4755], ["O", 0.4496, 0.5029, 0.6541], ["Hf", 0.9815, 0.0605, 0.839], ["Hf", 0.6803, 0.0049, 0.9004], ["Hf", 0.6599, 0.4513, 0.3156], ["O", 0.9285, 0.3906, 0.1243], ["Hf", 0.9167, 0.6911, 0.3169], ["O", 0.1617, 0.5263, 0.4805], ["O", 0.1232, 0.1252, 0.7294], ["O", 0.3193, 0.6698, 0.224], ["O", 0.0531, 0.5498, 0.0253], ["O", 0.4717, 0.8482, 0.3322], ["O", 0.7017, 0.2377, 0.0965], ["O", 0.1868, 0.2682, 0.0283], ["O", 0.0942, 0.65, 0.2818], ["Hf", 0.7885, 0.3002, 0.5188], ["O", 0.3333, 0.0184, 0.3558], ["O", 0.2707, 0.4525, 0.1827], ["O", 0.5132, 0.9701, 0.589], ["Hf", 0.5716, 0.3735, 0.0536], ["O", 0.9683, 0.9109, 0.9232], ["Hf", 0.0166, 0.5537, 0.5837], ["O", 0.127, 0.0499, 0.97], ["O", 0.3629, 0.511, 0.381], ["O", 0.4318, 0.2585, 0.054], ["O", 0.8827, 0.675, 0.9087], ["O", 0.9462, 0.8709, 0.3299], ["Hf", 0.1706, 0.6552, 0.1035], ["Hf", 0.7154, 0.7312, 0.8556], ["Al", 0.4275, 0.1024, 0.9904], ["O", 0.9408, 0.6754, 0.4974], ["O", 0.1236, 0.6528, 0.7003], ["Hf", 0.5061, 0.6567, 0.6684], ["Hf", 0.846, 0.5482, 0.0594], ["O", 0.9636, 0.1656, 0.1372], ["Al", 0.3847, 0.1281, 0.2658], ["Al", 0.6585, 0.9012, 0.6025], ["Hf", 0.8016, 0.4603, 0.7538], ["O", 0.7009, 0.8913, 0.7535], ["O", 0.3946, 0.7187, 0.4983], ["O", 0.258, 0.8417, 0.0537], ["O", 0.8159, 0.107, 0.9064], ["Al", 0.5497, 0.6546, 0.083], ["O", 0.4444, 0.9683, 0.8722], ["O", 0.5973, 0.5525, 0.4555], ["Hf", 0.4581, 0.3916, 0.5239], ["Al", 0.2999, 0.32, 0.1131], ["O", 0.0521, 0.3554, 0.3541], ["O", 0.4717, 0.2574, 0.6561], ["O", 0.7384, 0.7753, 0.3429], ["Al", 0.6449, 0.1145, 0.1763], ["Al", 0.9106, 0.0165, 0.5482], ["O", 0.8512, 0.5335, 0.2969], ["Al", 0.1236, 0.8919, 0.9757], ["Hf", 0.1191, 0.5498, 0.8563], ["O", 0.6826, 0.6355, 0.0032], ["Al", 0.4138, 0.5269, 0.2203], ["O", 0.5306, 0.1514, 0.273], ["O", 0.971, 0.5098, 0.7571], ["O", 0.9822, 0.9744, 0.6808], ["O", 0.7451, 0.017, 0.2405], ["O", 0.1995, 0.8678, 0.5871], ["O", 0.4656, 0.5293, 0.062], ["O", 0.224, 0.8334, 0.3622], ["O", 0.9952, 0.2347, 0.8883], ["O", 0.6168, 0.3329, 0.4639], ["Hf", 0.3795, 0.809, 0.9058], ["Al", 0.0886, 0.9269, 0.3497], ["O", 0.2469, 0.6417, 0.9368], ["O", 0.8808, 0.4352, 0.5728], ["O", 0.0555, 0.7833, 0.0657], ["O", 0.8014, 0.3265, 0.3399], ["O", 0.0557, 0.0188, 0.4725], ["Hf", 0.8672, 0.2632, 0.0223], ["O", 0.5345, 0.7213, 0.8417], ["Al", 0.5899, 0.2736, 0.7601], ["Al", 0.1395, 0.0147, 0.6166], ["O", 0.8216, 0.4198, 0.9253], ["Al", 0.9023, 0.7958, 0.0114], ["O", 0.3447, 0.1633, 0.8593], ["Al", 0.79, 0.9174, 0.3419], ["O", 0.5783, 0.0621, 0.037], ["O", 0.3582, 0.745, 0.7279], ["O", 0.861, 0.156, 0.5595], ["O", 0.778, 0.9462, 0.504], ["Hf", 0.3628, 0.9102, 0.4918], ["O", 0.1941, 0.4029, 0.8084], ["O", 0.7513, 0.8601, 0.9785], ["Hf", 0.13, 0.1281, 0.13], ["O", 0.7036, 0.4616, 0.1355], ["O", 0.867, 0.7044, 0.1401], ["O", 0.3527, 0.049, 0.1237], ["O", 0.2985, 0.0487, 0.5993], ["Hf", 0.2529, 0.6577, 0.3972], ["O", 0.5821, 0.3618, 0.8811], ["O", 0.2625, 0.2328, 0.2433], ["Al", 0.2055, 0.7765, 0.7101], ["O", 0.1454, 0.9809, 0.2167], ["O", 0.6982, 0.5988, 0.7311], ["Hf", 0.4303, 0.0911, 0.7101], ["O", 0.5573, 0.6198, 0.2412], ["O", 0.7179, 0.3239, 0.6895], ["O", 0.6142, 0.7632, 0.5667], ["Hf", 0.22, 0.3874, 0.3604], ["O", 0.5104, 0.3965, 0.2433], ["O", 0.1991, 0.8612, 0.8382], ["Hf", 0.3394, 0.8831, 0.2077], ["O", 0.598, 0.1226, 0.784]]}, "run_times": ["r²SCAN and HSE06 on the channel in our DFT code, 2 runs (3 to 12 atoms): 17 to 235 s each on 16 vCPUs (AMD EPYC, Intel Xeon).", "melt, quench and vibrations of the glass with PET-MAD, 6 runs (112 atoms): 1,629 to 2,533 s each on 4 vCPUs (AMD EPYC).", "r²SCAN relaxation of the glass in our DFT code, 6 runs (112 atoms): 223 to 724 s each on 16 vCPUs (AMD EPYC, Intel Xeon).", "levels of the glass in our DFT code, once with HSE06 and twice with dielectric-dependent PBE0, 6 runs (112 atoms): 414 to 774 s each on 16 vCPUs (AMD EPYC, Intel Xeon).", "melt and quench of the film with PET-MAD, 16 runs (152 atoms): 2,379 to 5,106 s each on 4 vCPUs (AMD EPYC).", "relaxation of the sheet on the film with PET-MAD and D3, 16 runs (188 atoms): 574 to 881 s each on 4 vCPUs (AMD EPYC).", "r²SCAN+rVV10 relaxation of the stack in our DFT code, 16 runs (188 atoms): 121 to 443 s each on 16 vCPUs (AMD EPYC, Intel Xeon)."]}